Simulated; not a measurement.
{"formula": "Mg2GeO4", "space_group": "Fd-3m", "property": "point defect", "of": {"defect": "Al on Ge's site"}, "method": {"name": "r²SCAN supercell at one k-point, searched from several starting structures in PBEsol, relaxed in VASP, given its energies by single points in our DFT code, corrected for its size, and set against HSE06's band edges", "program": "VASP 6.6.1 for the supercells' structures, with our DFT code for their energies, our DFT code for the band edges and the permittivity, and pydefect 0.10.1 for the correction", "known_error": "Twenty-four acceptors' levels were 0.26 eV from measured ones on average, and mostly too deep, and localised holes were up to 0.8 eV too deep; formation energies were 0.5 eV off for Schottky and Frenkel pairs, nearly all in halides, and a like calculation of neutral oxygen vacancies was 0.8 eV off. All those tests but the oxygen vacancies' had VASP's energies for the supercells, and not our DFT code's. The cells weren't relaxed again in our DFT code, which would usually change the energies only slightly. A capture's relaxation and emission peak are more sensitive to that."}, "notes": ["Charges from +1 to −1 were calculated, in a supercell of 84 atoms whose images lie 10.1 Å apart. There, at one mean-value k-point, away from Γ, VASP relaxed eight defect structures with PBEsol, and then, with r²SCAN, the best at each charge that the defect held. A relaxation stops, often at its first step in the second functional, once it is predicted to gain under 4 meV more in the first or 8 meV in the second, and that gain is counted. One that runs out of steps may have up to 50 meV left. The size correction (after Kumagai and Oba) uses a static permittivity of 8.0.", "The remaining notes are on the crystal's structure and ground state.", "The measured crystal that matches it was made under high pressure, and may be only metastable at normal pressure.", "The gap in r²SCAN is typically 20 to 30% too narrow, by our tests."], "caution": "Some of these results are doubtful; see the notes after them.", "values": {"host_band_gap_eV": 5.22, "stable_charges": [0, -1], "further_charges_may_be_stable": true, "transition_levels": [{"charges": "0/-1", "above_valence_band_eV": 1.84, "below_conduction_band_eV": 3.38, "kind": "hole localised at the defect"}], "formation_energy_with_fermi_level_at_valence_band_top_eV": {"0": 1.66, "-1": 3.5}, "formation_energy_with_fermi_level_in_mid_gap_eV": 0.89, "growth_for_these_energies": {"favours_the_defect": "most", "chemical_potentials_from_elements_at_0_K_eV": {"Al": -6.77, "Ge": -3.88}, "in_equilibrium_with": ["O₂ gas at 1000 K and 1 bar", "solid MgO from the Materials Project", "solid MgAl₂O₄ from the Materials Project"]}, "unpaired_electrons": {"0": 1, "-1": 0}, "capture_of_a_carrier": {"charge_before": 0, "captures": "electron", "zero_phonon_line_eV": 3.38, "relaxation_energy_eV": 1.32, "mean_phonon_energy_meV": 65, "huang_rhys_factor": 20.4, "classical_barrier_to_nonradiative_capture_eV": 0.81, "emission_peak_if_radiative_eV": 2.06, "emission_width_at_300_K_eV": 0.75}}, "structure": {"origin_choice": 2, "cell": {"a": 8.248}, "sites": [["Mg", "16c", 0, 0, 0], ["Ge", "8b", 0.375, 0.375, 0.375], ["O", "32e", 0.2502, 0.2502, 0.2502]], "relaxed_in": "r²SCAN", "starting_structure": "a measured one from the Crystallography Open Database"}, "ground_state": {"method": "r²SCAN", "program": "our DFT code", "energy_above_hull_meV_per_atom": 0, "magnetic_order": "none"}, "notes_on_the_results": {"notes": ["Aligned by the mean electrostatic potential, HSE06's valence-band top lies 0.84 eV below r²SCAN's, and its conduction-band bottom 0.25 eV above r²SCAN's, whose gap is 4.13 eV with the supercell's settings. Unless it is said below, a deep level stays put while those edges move, so its depth changes by that edge's shift.", "The formation energies and levels are from single points in our DFT code with r²SCAN, at the same k-point, on the structures that VASP relaxed: the perfect cell's and the defect's at charges of +1, 0 and −1, and also as the trapped hole distorts it. The elements' energies are our DFT code's too, as the chemical potentials are. The structures, the spins, the orbitals that decide which states count and the relaxation that follows a capture are VASP's. So are r²SCAN's own gap and band edges above, and the energy by which the perfect crystal traps a carrier, which therefore compares only roughly with the energies here.", "At the level (0/−1) the hole is localised on a single O (one with 1 Al and 3 Mg neighbours). Its energy is taken from the orbital that it empties, in the distorted cell with that orbital filled, since r²SCAN would spread it out, and moves with the valence-band top from r²SCAN to HSE06. It isn't known whether the defect can turn positive, since no starting structure put a second hole into the first one's distortion.", "At a charge of −1, it has 4 O at 1.80 Å, where Ge had 4 O at 1.78 Å. At a charge of 0 the defect has the localised hole. 78% of its orbital is on one O. The O's bond to Al, of 1.80 Å, lengthens by 0.09 Å, and its 3 bonds to Mg, of 2.01 Å, lengthen by between 0.12 and 0.19 Å.", "At a charge of 0 the defect can capture an electron from the conduction-band bottom, which frees 3.38 eV. The atoms then move, by 1.7 amu^½ Å in mass-weighted distance, and give 1.32 eV to phonons, so the emission peaks at 2.06 eV. Of that relaxation, 0.40 eV is the correction for the cell's size, mostly for the ions' polarisation beyond it. The motion and its forces are only those within the cell. By the forces that set off that motion, the phonons' mean energy is 65 meV, and so the Huang–Rhys factor is 20. That makes the band 0.69 eV wide at half its height in the cold, and 0.75 eV at 300 K. The two states' parabolas cross 0.81 eV up, which is the classical barrier to capture without light. Any error in HSE06's gap passes into these energies. Stiff modes rule the phonons' mean energy, so the Huang–Rhys factor is a lower bound. In our tests in GaN, this method's emission peaks were 0.15 to 0.9 eV too low.", "By this method a hole also traps itself in the perfect crystal, by 0.64 eV, so no more than the rest of its depth binds it to the defect.", "With the Fermi level at the valence-band top, the formation energy is 2.92 eV at a charge of +1. By these runs that charge is never stable, and in a larger cell the defect may not keep it.", "O₂ is taken as no richer than at 1000 K and 1 bar, and all else is at 0 K. With the Fermi level less than 1.72 eV below the conduction-band bottom its energy is below zero, so it would form until it had pushed the Fermi level back.", "Only the nearest neighbours are listed, so longer bonds may be left out. HSE06 often makes so wide a gap too narrow, by a few tenths of an eV or, in the widest, by over 2 eV, so levels may lie further from one edge or both than is given, and one just inside the true gap may be missed. The edges' error also passes into the formation energies of charged states, and of those with a shallow or localised carrier.", "The remaining notes are on the crystal's structure and ground state.", "Learned potentials relaxed some other structures of this formula and put them higher, and DFT didn't calculate them, so one may still be lower."]}, "run_times": {"this_property": ["Our DFT code, r²SCAN single point, 6 runs: from 2 s (14 atoms, 4×4×4 k-mesh) to 5.8 min (84 atoms, 1 k-point, spin-polarised) on 4 vCPUs, summing to 11 min.", "Our DFT code, HSE06 single point (14 atoms, 4×4×4 k-mesh): 8 s on 16 vCPUs (AMD EPYC).", "Our DFT code, r²SCAN single point with band energies, 2 runs (14 atoms, 5×5×5 k-mesh): 2 s (bands at 4 k-points) and 17 s (bands at 16 k-points) on 4 vCPUs.", "Our DFT code, r²SCAN DFPT Γ-point phonons, permittivity and Born charges with their ground state (14 atoms, 4×4×4 k-mesh, 4×4×4 k-mesh for the field's response in a reduced basis): 1.7 min on 16 vCPUs (Intel Xeon).", "pydefect, finite-size charge corrections, 13 runs: 2 to 3 s each on 4 vCPUs (Intel Xeon), summing to 27 s.", "Its runs, timed or not, include those on the perfect crystal, and any on an element, but not those behind its hull of competing phases."]}}